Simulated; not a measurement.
{"formula": "Cd5OS4", "space_group": "I-4m2", "property": "orbital make-up of the electronic states", "method": {"name": "r²SCAN, with Löwdin's projections of the states", "program": "our DFT code", "known_error": "In our tests on 61 crystals, our DFT code and VASP agreed within 0.05 eV on a centre and 1 point on a share nine times in ten, but another choice of orbitals often changes a share by 10 to 60% of itself, and typically moves a centre by 0.1 eV, or by 0.3 for an early metal's d and 0.7 for a metal's p."}, "notes": ["Our DFT code projects the states on free atoms' orbitals, made orthogonal by Löwdin's method, and our own script averages over energy, so counts and shares are approximate.", "A shell's centre is the mean energy of the middle 80% of its filled states, over all its element's atoms, and its marks are the means around their 10% and 90% points. Its count includes its share of the bonds, so a formally empty shell has one too.", "What a shell has below the lowest energy that is counted, as in the 2s bands of N, O and F, is left out, so its count can be short.", "In our tests against measurement (in arXiv:1505.05245 and arXiv:2007.11150), r²SCAN put the d states of Zn and Cd 1.6 to 3.2 eV too high.", "Energies are from the valence-band top, and states are counted down to −12 eV, or −17 for Cd 4d. A shell may have gaps between its marks, so its centre is a mean and needn't be a level. Weight in a distant band can pull a mark far out, and the centre too.", "The shares of the highest filled and the lowest empty state are means over any states that are degenerate with them. Those within 0.3 eV can differ, since a flatter band nearby can outweigh that state.", "The remaining notes are on the crystal's structure and ground state.", "The gap of an oxide of Zn, Cd, In or tetravalent Sn in r²SCAN is often half the real one."], "caution": "Some of these results are doubtful; see the notes after them.", "values": {"filled_shells": {"Cd 4d": {"electrons_per_atom": 10.0, "centre_eV": -7.39, "lower_mark_eV": -7.7, "upper_mark_eV": -6.6}, "O 2p": {"electrons_per_atom": 5.3, "centre_eV": -1.91, "lower_mark_eV": -5.1, "upper_mark_eV": -0.6}, "S 3p": {"electrons_per_atom": 5.2, "centre_eV": -1.94, "lower_mark_eV": -4.8, "upper_mark_eV": -0.6}}, "shares_within_0.3_eV_of_the_valence_band_top_percent": {"S 3p": 71, "O 2p": 20, "Cd 4d": 8, "the rest": 2}, "shares_within_0.3_eV_of_the_conduction_band_bottom_percent": {"S 3p": 12, "O 2p": 1, "Cd 4d": 1, "the rest": 86}, "shares_of_the_highest_filled_state_percent": {"S 3p": 84, "Cd 4d": 8, "O 2p": 7, "the rest": 1}, "shares_of_the_lowest_empty_state_percent": {"S 3p": 4, "the rest": 96}}, "structure": {"cell": {"a": 4.093, "c": 27.639}, "sites": [["Cd", "2a", 0, 0, 0], ["Cd", "4e", 0, 0, 0.2165], ["Cd", "4e", 0, 0, 0.3913], ["O", "2c", 0, 0.5, 0.25], ["S", "4f", 0, 0.5, 0.0543], ["S", "4f", 0, 0.5, 0.6627]], "relaxed_in": "r²SCAN", "starting_structure": "a calculated one, made by putting other elements into a structure from the Materials Project or the Crystallography Open Database and relaxing it with the learned potential PET-OMat"}, "ground_state": {"method": "r²SCAN", "program": "our DFT code", "energy_above_hull_meV_per_atom": 48, "magnetic_order": "none"}, "notes_on_the_results": {"notes": ["The rest of the states lies in shells that aren't named, such as most elements' outer s, or in no orbital, as between the atoms. At the conduction-band bottom it is so large that the named shells are a poor description. Most metals' empty p shells aren't projected on, so their neighbours' counts and shares take in part of that weight."]}, "run_times": {"this_property": ["Our DFT code, r²SCAN single point with density of states (10 atoms, 6×6×6 k-mesh, 14×14×14 k-mesh for the density of states): 35 s on 16 vCPUs (AMD EPYC)."]}}